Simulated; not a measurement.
{"material": "amorphous Si₈₉Zr₁₁ oxynitride with 76% N", "nominal_atomic_percent": {"N": 44.97, "O": 14.2, "Si": 36.34, "Zr": 4.49}, "how_its_cells_were_made": "The learned potential PET-MAD-S 1.6 cooled 6 melts of about 98 atoms (starting temperature 3500 to 4000 K) at 76 to 89 K/ps, with its pressure corrected to DFT's, to 45% of their starting temperature, and then to 300 K in a few ps. VASP, in r²SCAN+rVV10 without spin, then relaxed each glass's atoms and volume at 0 K. Springs kept the hot anions from pairing. So fast a quench leaves more disorder than a real glass has, and the composition may really crystallise or unmix.", "cell": "Number 1 of 6. One cell's values scatter about the glass's.", "atoms_in_the_cell": {"N": 44, "O": 14, "Si": 36, "Zr": 4}, "structure": {"method": "A learned potential's quench, last relaxed in r²SCAN+rVV10 by our DFT code.", "cubic_cell_side_angstrom": 10.213, "positions_angstrom": {"N": [[7.82, 7.78, 5.47], [9.94, 8.88, 4.25], [3.04, 0.08, 1.56], [8.57, 2.61, 0.28], [4.9, 5.19, 10.15], [3.39, 1.57, 8.46], [7.31, 2.0, 5.0], [0.94, 7.52, 1.91], [10.07, 4.27, 8.66], [9.29, 8.01, 9.98], [6.74, 7.79, 9.29], [3.62, 3.0, 0.84], [4.48, 1.13, 3.81], [8.7, 4.91, 5.77], [2.79, 1.87, 5.73], [1.36, 1.78, 0.03], [3.63, 7.98, 3.27], [6.1, 5.8, 5.76], [7.72, 10.21, 10.17], [9.57, 1.65, 3.35], [5.05, 3.58, 5.13], [5.5, 1.42, 6.72], [0.82, 0.83, 7.61], [3.15, 5.55, 2.22], [8.5, 2.37, 7.52], [2.58, 9.32, 7.08], [2.21, 2.7, 3.09], [6.01, 6.18, 2.49], [7.86, 5.85, 0.65], [8.42, 8.56, 2.2], [7.02, 1.4, 2.29], [3.95, 7.12, 8.39], [1.04, 4.27, 1.07], [8.36, 6.12, 7.86], [7.58, 9.79, 7.17], [2.56, 4.29, 8.94], [4.5, 7.76, 0.75], [8.16, 3.98, 3.09], [1.43, 9.09, 9.62], [3.5, 6.62, 5.88], [5.88, 2.16, 9.68], [5.3, 9.75, 8.91], [0.14, 0.04, 1.54], [2.63, 4.44, 5.42]], "O": [[5.58, 9.42, 2.25], [4.7, 4.57, 7.51], [5.02, 8.65, 6.28], [6.53, 9.87, 4.57], [1.22, 6.44, 9.56], [9.28, 0.43, 5.68], [0.39, 2.74, 5.84], [9.11, 6.29, 3.42], [0.8, 5.98, 6.72], [0.53, 4.24, 4.0], [1.71, 0.3, 3.8], [6.2, 3.71, 1.55], [10.09, 8.53, 7.11], [1.41, 6.68, 4.24]], "Si": [[0.72, 7.7, 0.19], [5.02, 1.17, 8.45], [9.69, 5.2, 7.23], [2.7, 2.63, 9.6], [7.03, 9.45, 8.71], [0.13, 0.14, 3.44], [8.01, 2.25, 3.46], [8.16, 6.75, 9.45], [9.07, 8.97, 5.84], [4.29, 4.94, 5.89], [2.92, 1.1, 3.04], [3.94, 5.37, 8.73], [7.65, 6.33, 6.26], [8.98, 9.41, 0.82], [1.14, 4.83, 9.69], [5.95, 0.49, 3.24], [9.72, 7.73, 3.02], [1.68, 3.14, 4.85], [9.04, 2.98, 8.95], [4.43, 2.02, 5.34], [2.47, 0.92, 7.09], [9.28, 4.83, 4.1], [1.6, 0.17, 0.54], [2.31, 6.96, 2.91], [9.82, 1.61, 6.68], [1.96, 5.94, 5.56], [4.98, 8.1, 9.32], [4.0, 8.92, 1.95], [7.21, 4.94, 1.94], [3.67, 8.0, 6.9], [5.16, 3.5, 0.36], [4.57, 6.09, 1.43], [6.87, 0.58, 5.99], [1.04, 9.35, 7.9], [2.54, 3.95, 1.89], [7.21, 1.56, 0.53]], "Zr": [[6.85, 7.72, 1.36], [0.06, 2.51, 1.57], [6.79, 3.56, 6.21], [5.68, 7.61, 4.76]]}}, "density": {"method": "The volume that VASP's r²SCAN+rVV10 gave after the learned potential's quench.", "known_error": "It was 4% from the measured density (root mean square) in 45 oxide glasses and dense films.", "g_per_cm3": 3.45}, "thermal_conductivity": {"method": "Calculated by the harmonic theory of Allen and Feldman, in r²SCAN+rVV10 without spin, by our plane-wave PAW DFT code. That relaxed the cell's atoms again at its volume, to 0.003 eV/Å, and found its force constants by perturbation theory, at 500 eV and Γ. They were interpolated to 4×4×4 wavevectors, with the long-ranged forces of the Born charges. A mode's diffusivity sums its couplings to the others by the heat flux, and we gave that sum's delta function a Gaussian's standard deviation of 1.8 meV, which is four spacings of the lower half of the modes. The modes have Bose–Einstein statistics, and the structure is frozen at every temperature. Anharmonicity, the long free paths of sound waves, any electrons' heat and a film's interfaces are left out.", "known_error": "It usually reads low, and it failed its check on films. For about 55 bulk oxide glasses at room temperature, it gave a median 0.8 of the measured value, and 0.65 to 1.1 for eight in ten. About a quarter of those were measured as diffusivities, which we multiplied by our own heat capacities. For 19 oxide and nitride films the median was 0.8 too, but that range was 0.5 to 1.6, and it predicted the changes between one laboratory's films no better than assuming none. In–Zn and In–Ga–Zn oxides read 0.45 to 0.75, and no oxide of Hf or Zr could be checked. Other temperatures are nearly unchecked, and the cold values can be much lower still, as Si₃N₄'s was at 100 K.", "at_300_k_w_per_m_k": 1.24, "along_x_y_and_z_at_300_k_w_per_m_k": [1.19, 1.35, 1.17], "by_temperature_w_per_m_k": {"100 K": 0.436, "150 K": 0.716, "200 K": 0.938, "250 K": 1.11, "300 K": 1.24, "400 K": 1.41, "500 K": 1.52, "600 K": 1.59}}, "dielectric_response": {"method": "Perturbation theory in r²SCAN+rVV10 by our DFT code, on a shifted 2×2×2 mesh, with the ions' part from the harmonic modes at Γ. One soft mode can dominate that part in a cell.", "known_error": "These weren't themselves checked against measurements. In 356 oxide cells both constants were a median 2% above those of a method in VASP, whose static constant erred by about 25% against measured oxides. That one was 1.6 to 1.8 times too high for five of nine films with much La or Zr, and only 0.4 to 0.6 of the four highest measured constants, those of Nb₂O₅, SrTa₂O₆, LaLuO₃ and a bismuth borate.", "electronic_dielectric_constant": 4.29, "static_dielectric_constant": 10.6, "mean_born_charges_e": {"N": -2.49, "O": -2.14, "Si": 3.38, "Zr": 4.48}}, "run_times": ["r²SCAN+rVV10 relaxation, perturbation theory with a field and Allen–Feldman sums in our DFT code (98 atoms): 358 s on 16 vCPUs (AMD EPYC)."]}